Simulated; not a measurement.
{"property": "formation energy and charge levels of a defect in a 2D semiconductor or insulator", "host": "monolayer MoS₂ (2H)", "formula": "MoS2", "defect": "an adatom of Ba", "symbol": "Ba_ad", "series": ["Adatoms on monolayer MoS₂, with what is put in changing", "Monolayers with Ba as an adatom, with the host changing"], "method": "Plane-wave PAW DFT in our DFT code, on a free-standing monolayer that repeats only in its plane, with no symmetry and no vibrations. r²SCAN+rVV10 made 90 rough relaxations in a cell of 48 sites at one k-point, from different sites, remade bonds, random moves and net spins, and from the lowest neutral shapes among 120 relaxations in a learned potential. The search had no starts from the learned potential PET-MAD. In 3,051 other cases its starts gave a neutral form over 0.1 eV (4% of a typical gap) below the other first starts' in 1.0%, and such a form of another defect in 2.4%. That test covered only neutral states. r²SCAN+rVV10 relaxed the lowest few at each charge in the main cell of 108 sites at Γ, and HSE06, which has no dispersion here, relaxed the lowest few of those, and each charge's shape at the next. r²SCAN+rVV10 also tried HSE06's lowest. rev-vdW-DF2 relaxed only r²SCAN+rVV10's lowest, or failing that HSE06's. Each of these three functionals has its own lattice, which is held. Forces were brought under 0.025 eV/Å. The charges from −2 to +2 were tried. The screened hybrid is a single point on HSE06's structure. It is r²SCAN with a share of exact exchange that follows the sheet's calculated screening, from 6% at short range to 100% at long range. Spin–orbit coupling is only in the values that name it, which are single points with any moment along the normal. Each listed charge's lowest state in the main cell was tested by our DFT code's search for lower electronic states. A charged cell is corrected to a lone defect by our own form of the dielectric-slab correction (after Komsa and others, Phys. Rev. X 4, 031044), with r²SCAN+rVV10's static polarisabilities and the far atoms' potentials. The large cell has 243 sites.", "lab_check_and_known_error": "This kind missed its lab check for levels, sites and ionisation energies, and passed it for the type of doping. The levels were measured by tunnelling in Mo and W dichalcogenides on substrates, while these sheets are free, and are themselves uncertain by 0.1 to 0.35 eV. With spin–orbit shifts added, HSE06's one-electron levels missed 21 measured depths by 0.30 eV on average (14% of the gap, against a mark of 10%), mostly by being shallower, and ordered 87% of clearly different pairs rightly. Its charge transition levels missed 12 by 0.29 eV (15%), the screened hybrid's by 0.27 (14%), and both ordered only 55% rightly. HSE06 had the measured type of doping in 24 of 26 cases, and the site, shape or spin in 10 of 14, some of them measured on thicker crystals, and two hosts' ionisation energies missed by 3% on average. Before doubtful measurements were set aside those were 25 of 29, 10 of 15 and, for three hosts, 6%. No formation energy was checked against a measurement. In r²SCAN+rVV10, and mostly in Mo and W dichalcogenides, a cell about twice as large moved formation energies and levels by 0.02 eV on average (under 1% of the mean energy or gap), though a shallow carrier's can move by 0.2. In that functional VASP repeated 49 formation energies to 0.02 eV on average (0.7% of their mean size), and 99 levels to under 0.01 eV (0.3% of the gap). In 59 cases from across this kind, a search with three times the starts found an HSE06 state that was over 0.1 eV lower (4% of a typical gap) at 10 of 195 charges, by up to 0.85 eV, though at none in a Mo or W dichalcogenide.", "definitions": "A defect counts as named while its guests stay near their sites and no other atom leaves its own by most of a bond. Other defects of the same atoms, such as swaps, weren't searched in full. Charge transition levels are thermodynamic, between the lowest shapes and spins found at each charge, and include the weakly screened energy of charging a sheet in vacuum. Of the band gaps, only the screened hybrid's and G₀W₀'s have that energy too, so a level just beyond another method's edge (a negative depth) can be inside a free sheet's gap. The screened hybrid's depths can be a few tenths of an eV too large, as its gap is mostly wider than G₀W₀'s and lacks spin–orbit coupling. A substrate or a dielectric would narrow the gap, and make donors and acceptors shallower. A carrier spreads over the cell if its mean weight on the outer half of the atoms is over 60% of that on all. A charge that is only such a carrier isn't counted, and a method that doesn't hold a charge has no value for its levels. A defect that is positive at mid-gap acts as a donor, and one that is negative as an acceptor, while a neutral one may still be a deep trap. There two charges are given where a level lies within 0.1 eV, and a neutral defect's spread carrier counts as given up. The screening length is 2π times the in-plane polarisability. One-electron levels are Kohn–Sham eigenvalues above that method's valence band, aligned by the far atoms with no charge correction. They're among the ten bands on either side of the last filled one, less those that spread over the cell. Without spin or spin–orbit coupling each holds two electrons. HSE06's solid reservoirs have r²SCAN+rVV10's cells, which are scaled to its own minimum unless they hold layers, chains or molecules. In a limit that is rich in one of the host's elements, the monolayer sets the other's, and no further compound is considered. A method in which the monolayer is unstable against its elements has no such limits. Heights count from the bent sheet, and nearest atoms are in Å from the defect's middle, with z along the normal. Moments are Hirshfeld's. A small v is a vacancy.", "notes": ["Ba_ad(+1) is counted, in r²SCAN+rVV10 and the runs that start from it, with another shape. There: One Ba lies 2.29 Å beyond the sheet's outer plane of atoms, in line with a site of Mo along the normal, with 3 S at 2.97 Å and 1 Mo at 3.81 Å.", "Ba_ad(0) is counted, in r²SCAN+rVV10 and the runs that start from it, with another shape. There: One Ba lies 2.22 Å beyond the sheet's outer plane of atoms, in line with a site of Mo along the normal, with 3 S at 2.93 Å and 1 Mo at 3.74 Å.", "At the charge -1, HSE06 didn't hold a further electron at the defect.", "At the charge -2, r²SCAN+rVV10 didn't hold a further electron at the defect."], "host_values": {"lattice_constants_Å": {"HSE06": [3.15], "r²SCAN+rVV10": [3.172], "rev-vdW-DF2": [3.17]}, "bonds_in_HSE06_Å": {"Mo–S": [2.39]}, "band_gap_eV": {"HSE06": 2.22, "screened hybrid": 2.75, "r²SCAN+rVV10": 1.77, "rev-vdW-DF2": 1.73, "r²SCAN+rVV10 with spin–orbit coupling": 1.73, "G₀W₀ from r²SCAN, on HSE06's structure": 2.49}, "valence_band_from_the_vacuum_eV": {"HSE06": -6.38, "screened hybrid": -6.66, "r²SCAN+rVV10": -6.16, "rev-vdW-DF2": -6.16, "r²SCAN+rVV10 with spin–orbit coupling": -6.12}, "static_screening_length_in_r²SCAN+rVV10_Å": 42.2, "formation_energy_eV_per_formula_unit": {"HSE06": -2.92, "r²SCAN+rVV10": -2.78, "rev-vdW-DF2": -2.68}}, "formation_energy_when_neutral_eV": {"caution": "Some of these results are doubtful; see the notes after them.", "from bcc Ba": {"HSE06": -0.23, "r²SCAN+rVV10": -0.49, "rev-vdW-DF2": -0.19, "r²SCAN+rVV10 in the large cell": -0.46}, "notes_on_the_results": {"caution": ["The defect overlaps its images, so this value depends on the cell's size. In r²SCAN+rVV10 it moves by +0.30 eV from Γ to the zone's boundary. In r²SCAN+rVV10 and r²SCAN+rVV10 in the large cell a carrier spreads over the cell, unlike in HSE06. At the charge 0, r²SCAN+rVV10 has another shape or spin than HSE06, and rev-vdW-DF2 starts from that."]}}, "energy_released_as_the_free_neutral_atom_joins_the_sheet_eV": {"HSE06": 1.99, "r²SCAN+rVV10": 2.67, "rev-vdW-DF2": 2.1, "r²SCAN+rVV10 in the large cell": 2.64}, "charge_with_the_Fermi_level_at_mid_gap": {"HSE06": "+1", "screened hybrid": "+1", "r²SCAN+rVV10": "+1", "rev-vdW-DF2": "+1"}, "charges_stable_within_the_gap": {"HSE06": [2, 1, 0], "screened hybrid": [2, 1, 0]}, "charge_transition_levels": [{"transition": "(+2/+1)", "caution": "Some of these results are doubtful; see the notes after them.", "from_the_vacuum_eV": {"HSE06": -5.47, "screened hybrid": -5.45, "r²SCAN+rVV10": -5.55, "rev-vdW-DF2": -5.6, "r²SCAN+rVV10 with spin–orbit coupling": -5.55, "r²SCAN+rVV10 in the large cell": -5.43}, "above_the_valence_band_eV": {"HSE06": 0.91, "screened hybrid": 1.21, "r²SCAN+rVV10": 0.61, "rev-vdW-DF2": 0.56, "r²SCAN+rVV10 with spin–orbit coupling": 0.57, "r²SCAN+rVV10 in the large cell": 0.73}, "below_the_conduction_band_eV": {"HSE06": 1.31, "screened hybrid": 1.55, "r²SCAN+rVV10": 1.16, "rev-vdW-DF2": 1.17, "r²SCAN+rVV10 with spin–orbit coupling": 1.16, "r²SCAN+rVV10 in the large cell": 1.04}, "notes_on_the_results": {"caution": ["The defect overlaps its images, so this value depends on the cell's size. In r²SCAN+rVV10 it moves by +0.12 eV from Γ to the zone's boundary. At the charge +1, r²SCAN+rVV10 has another shape or spin than HSE06, and rev-vdW-DF2 starts from that."]}}, {"transition": "(+1/0)", "caution": "Some of these results are doubtful; see the notes after them.", "from_the_vacuum_eV": {"HSE06": -4.71, "screened hybrid": -4.68, "r²SCAN+rVV10": -4.79, "rev-vdW-DF2": -4.86, "r²SCAN+rVV10 with spin–orbit coupling": -4.79, "r²SCAN+rVV10 in the large cell": -4.74}, "above_the_valence_band_eV": {"HSE06": 1.67, "screened hybrid": 1.98, "r²SCAN+rVV10": 1.37, "rev-vdW-DF2": 1.3, "r²SCAN+rVV10 with spin–orbit coupling": 1.34, "r²SCAN+rVV10 in the large cell": 1.42}, "below_the_conduction_band_eV": {"HSE06": 0.55, "screened hybrid": 0.78, "r²SCAN+rVV10": 0.39, "rev-vdW-DF2": 0.43, "r²SCAN+rVV10 with spin–orbit coupling": 0.39, "r²SCAN+rVV10 in the large cell": 0.34}, "notes_on_the_results": {"caution": ["The defect overlaps its images, so this value depends on the cell's size. In r²SCAN+rVV10 it moves by +0.18 eV from Γ to the zone's boundary. In r²SCAN+rVV10, r²SCAN+rVV10 with spin–orbit coupling and r²SCAN+rVV10 in the large cell a carrier spreads over the cell, unlike in HSE06. At the charge +1, r²SCAN+rVV10 has another shape or spin than HSE06, and rev-vdW-DF2 starts from that. At the charge 0, r²SCAN+rVV10 has another shape or spin than HSE06, and rev-vdW-DF2 starts from that."]}}], "agreement_of_the_methods": "HSE06, r²SCAN+rVV10 and rev-vdW-DF2 agree on the sign of the formation energy from the elements, and span 0.30 eV, or 61% of the largest. HSE06, screened hybrid, r²SCAN+rVV10 and rev-vdW-DF2 agree on its charge at mid-gap. From the vacuum, the 4 functionals' (+2/+1) levels span 0.15 eV, or 7% of HSE06's gap. From the vacuum, the 4 functionals' (+1/0) levels span 0.18 eV, or 8% of HSE06's gap.", "states": [{"charge": 2, "method": "HSE06", "net_spin_μB": 0, "structure": "One Ba lies 2.38 Å beyond the sheet's outer plane of atoms, in line with a site of Mo along the normal, with 3 S at 3.02 Å and 1 Mo at 3.89 Å.", "Bader_charges_e": ["Ba +1.66"], "one_electron_levels_in_the_gap_eV": {"HSE06": [], "r²SCAN+rVV10 with spin–orbit coupling": []}, "charge_correction_eV": 4.23, "nearest_atoms": ["Ba 0.00 0.00 3.98", "S 0.00 1.87 1.60", "S 1.62 -0.93 1.60", "S -1.62 -0.93 1.60", "Mo 0.00 0.00 0.09"], "next_states_found": [{"higher_by_eV": {"HSE06": 0.08}, "net_spin_μB": 0, "structure": "One Ba lies 2.36 Å beyond the sheet's outer plane of atoms, in a hollow, with 3 S at 3.01 Å and 3 Mo at 4.30 Å."}]}, {"charge": 1, "method": "HSE06", "net_spin_μB": 1, "structure": "One Ba lies 2.25 Å beyond the sheet's outer plane of atoms, in a hollow, with 3 S at 2.90 and 2.94 (×2) Å and 3 Mo at 4.21 and 4.24 (×2) Å.", "largest_moments_μB": ["Mo 0.48", "Mo 0.46", "Mo -0.19"], "Bader_charges_e": ["Ba +1.60"], "one_electron_levels_in_the_gap_eV": {"HSE06": ["1.46: up, filled, 66% on Mo, 31% on S"], "r²SCAN+rVV10 with spin–orbit coupling": ["1.55: filled"]}, "charge_correction_eV": 1.28, "nearest_atoms": ["Ba 0.00 0.00 3.83", "S 1.57 0.91 1.57", "S -1.65 0.93 1.58", "S -0.02 -1.90 1.58", "Mo -1.61 -0.94 0.06", "Mo 1.62 -1.00 0.05", "Mo -0.06 1.90 0.05", "S -0.02 3.69 1.61", "S 3.18 -1.87 1.61"], "next_states_found": [{"higher_by_eV": {"HSE06": 0.04}, "net_spin_μB": 1, "structure": "One Ba lies 2.28 Å beyond the sheet's outer plane of atoms, in line with a site of Mo along the normal, with 3 S at 2.96 Å and 1 Mo at 3.80 Å."}]}, {"charge": 0, "method": "HSE06", "net_spin_μB": 2, "structure": "One Ba lies 2.16 Å beyond the sheet's outer plane of atoms, in a hollow, with 3 S at 2.87 Å and 3 Mo at 4.18 Å.", "largest_moments_μB": ["Mo 0.50", "Mo 0.50", "Mo 0.50", "Mo 0.07", "Mo 0.07", "Mo 0.07", "Ba 0.06"], "Bader_charges_e": ["Ba +1.53"], "one_electron_levels_in_the_gap_eV": {"HSE06": ["1.51 (×2): up, filled, 67% on Mo, 30% on S", "0.57: down, filled, 66% on Mo, 33% on S"], "r²SCAN+rVV10 with spin–orbit coupling": ["1.54: filled", "1.71 (×2): empty"]}, "nearest_atoms": ["Ba 0.00 0.00 3.73", "S -1.61 0.93 1.54", "S 1.61 0.93 1.55", "S 0.00 -1.86 1.54", "Mo -1.69 -0.98 0.03", "Mo 1.69 -0.98 0.03", "Mo 0.00 1.96 0.03", "S -3.22 -1.86 1.61", "S 0.00 3.72 1.61", "S 3.22 -1.86 1.61"], "next_states_found": [{"higher_by_eV": {"HSE06": 0.1}, "net_spin_μB": 0, "structure": "One Ba lies 2.16 Å beyond the sheet's outer plane of atoms, in a hollow, with 3 S at 2.88 Å and 3 Mo at 4.16 and 4.18 (×2) Å. Its moments are opposed (a broken-symmetry state), so this isn't a true gap between multiplets."}, {"higher_by_eV": {"HSE06": 0.13}, "net_spin_μB": 2, "structure": "One Ba lies 2.21 Å beyond the sheet's outer plane of atoms, in line with a site of Mo along the normal, with 3 S at 2.92 Å and 1 Mo at 3.73 Å."}]}], "lowest_neutral_shapes_of_the_search": [{"method": "r²SCAN+rVV10, roughly, in the small cell", "above_the_lowest_eV": 0.0, "net_spin_μB": 2, "structure": "One Ba lies 2.14 Å beyond the sheet's outer plane of atoms, in a hollow, with 3 S at 2.87 Å and 3 Mo at 4.17 Å."}, {"method": "r²SCAN+rVV10, roughly, in the small cell", "above_the_lowest_eV": 0.03, "net_spin_μB": 0, "structure": "One Ba lies 2.22 Å beyond the sheet's outer plane of atoms, in line with a site of Mo along the normal, with 3 S at 2.87 (×2) and 2.96 Å and 1 Mo at 3.74 Å."}], "run_times": ["r²SCAN+rVV10 single point in our DFT code (48 atoms): 16 s on 4 vCPUs (AMD EPYC).", "r²SCAN+rVV10 rough relaxations of the search, up to eight in turn, in our DFT code, 17 runs (49 atoms): 152 to 2,727 s each on 4 vCPUs (AMD EPYC 9755).", "relaxations with a learned potential, and not DFT (49 atoms): 3 s on one shared H100.", "r²SCAN+rVV10 single point in our DFT code, 5 runs (108 to 109 atoms): 25 to 144 s each on 16 vCPUs (AMD EPYC, AMD EPYC 9755, Intel Xeon 6975P-C).", "r²SCAN+rVV10 relaxation in our DFT code, 14 runs (109 atoms): 74 to 792 s each on 16 vCPUs (AMD EPYC 9755, Intel Xeon 6975P-C, Intel Xeon Platinum 8488C).", "HSE06 single point in our DFT code (108 atoms): 13 s on one H200.", "HSE06 relaxation in our DFT code, 12 runs (109 atoms): 17 to 46 s each on one H100.", "HSE06 search for a lower electronic state in our DFT code, 5 runs (109 atoms): 35 to 46 s each on one H100.", "r²SCAN+rVV10 search for a lower electronic state in our DFT code, 7 runs (109 atoms): 323 to 563 s each on 16 vCPUs (AMD EPYC 9755, Intel Xeon 6975P-C).", "screened hybrid single point in our DFT code (108 atoms): 22 s on one H200.", "screened hybrid single point with a search for a lower electronic state in our DFT code, 3 runs (109 atoms): 31 to 81 s each on one H100.", "rev-vdW-DF2 single point in our DFT code (108 atoms): 21 s on 16 vCPUs (AMD EPYC).", "rev-vdW-DF2 relaxation with a search for a lower electronic state in our DFT code, 3 runs (109 atoms): 64 to 311 s each on 16 vCPUs (AMD EPYC 9755, Intel Xeon 6975P-C).", "r²SCAN+rVV10 spin–orbit single point in our DFT code (108 atoms): 10 s on one H200.", "r²SCAN+rVV10 spin–orbit single point with a search for a lower electronic state in our DFT code, 3 runs (109 atoms): 16 to 37 s each on one H100.", "r²SCAN+rVV10 single point in our DFT code (243 atoms): 14 s on one H200.", "r²SCAN+rVV10 relaxation in our DFT code, 3 runs (244 atoms): 18 to 24 s each on one H100."]}